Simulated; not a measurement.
{"formula": "Zr4IrBi2", "space_group": "I4/mcm", "property": "electric field gradients and quadrupole couplings", "method": {"name": "r²SCAN", "program": "dft", "known_error": "These runs use's own PAW data, which differ from the ground state's."}, "notes": ["Spin–orbit coupling is left out, which can move the gradients at and beside Ir and Bi. In our tests it moved some heavy elements' by next to nothing, and Bi's in Bi₂Se₃ by over half."], "caution": "Some of these results are doubtful; see the notes after them.", "structure": {"cell": {"a": 11.212, "c": 5.363}, "sites": [["Zr", "16k", 0.0837, 0.2022, 0], ["Ir", "4a", 0, 0, 0.25], ["Bi", "8h", 0.1419, 0.6419, 0]], "relaxed_in": "r²SCAN", "starting_structure": "a guess, made by putting other elements into a structure that a learned potential had relaxed, and scaling its cell"}, "values": {"sites": {"Zr": {"Vzz_1e21_V_per_m2": 6.49, "asymmetry": 0.11, "isotope": "91Zr", "quadrupole_coupling_size_MHz": 27.6, "highest_NQR_line_MHz": 8.27}, "Ir": {"Vzz_1e21_V_per_m2": -3.65, "asymmetry": 0.0, "isotope": "191Ir", "quadrupole_coupling_size_MHz": 72.0, "highest_NQR_line_MHz": 36.0}, "Bi": {"Vzz_1e21_V_per_m2": 16.9, "asymmetry": 0.29, "Vzz_axis": "along c", "isotope": "209Bi", "quadrupole_coupling_size_MHz": 173, "highest_NQR_line_MHz": 28.6}}}, "ground_state": {"method": "r²SCAN", "program": "dft", "energy_above_hull_meV_per_atom": 0, "magnetic_order": "none"}, "notes_on_the_results": {"notes": ["The gradients are for atoms at rest. Vzz is the tensor's principal value of largest size. A coupling is the size of eQVzz/h, for the isotope's tabulated quadrupole moment Q (Stone, IAEA, INDC(NDS)-0833, 2021, and for Bi arXiv:2503.19488).", "By Löwdin's projections in the DFT code, Bi's p orbital along the axis of Vzz holds 1.25 electrons, and the two across it 1.26 each on average. These counts move charge from anions to cations, so they compare only between sites with like neighbours, and to about 0.03 electron. In our tests an imbalance of under 0.2 electron followed the gradient poorly.", "The gradient at Ir is less sure than the known error says.", "At Zr and Ir, a coarser mesh of k-points may change the gradient by up to a quarter, or by 0.04 × 10²¹ V/m² where it is small."]}, "run_times": {"this_property": ["r²SCAN single point with electric field gradients (14 atoms, 648 k-points): 42 s on 4 vCPUs (Intel Xeon).", "r²SCAN single point with electric field gradients on a coarser k-mesh as a check (14 atoms, 320 k-points): 44 s on 4 vCPUs (Intel Xeon).", "r²SCAN single point (14 atoms, 320 k-points): 42 s on 4 vCPUs (AMD EPYC).", "Together these used 8.5 vCPU-minutes."]}}